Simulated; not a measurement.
{"formula": "NaAl5Ti2O12", "space_group": "Pbam", "property": "surface energy and band edges", "of": {"face": "(0 1 0)", "termination": "half a plane of NaAl, with O at 0.78 Å beneath it as cut"}, "method": {"name": "r²SCAN on a slab, with HSE06 for the band edges that are marked so", "program": "dft", "known_error": "In our tests on ten faces, ionisation energies were on average 0.4 eV off in HSE06 and 0.8 in r²SCAN, and up to 1.1 and 1.7 too low (MgO), and seven faces' affinities 0.3 and 0.4 eV off on average, and up to 0.9 and 1.2; the surface energy is untested."}, "notes": ["The band edges are the crystal's own, and leave out the face's states in the gap.", "The cut leaves half of one plane on each side, and a face that ends in a whole plane can have very different values.", "The cut breaks 11.3 Al–O (1.88 to 1.92 Å) and 11.3 Na–O (2.48 to 2.51 Å) bonds per nm², for the two new faces together.", "The slab is bare and stoichiometric. A learned potential (PET-OMat) chose its cut and starting positions, from which r²SCAN relaxed it, with its middle held. A reconstruction may have been missed.", "The remaining notes are on the crystal's structure and ground state.", "In a wide-gap oxide of Ti, V, Nb, Ta, Mo or W, the gap in r²SCAN is typically 0 to 15% below the measured edge of absorption, by our tests."], "caution": "Some of these results are doubtful; see the notes after them.", "structure": {"cell": {"a": 9.074, "b": 15.354, "c": 2.915}, "sites": [["Na", "2a", 0, 0, 0], ["Al", "2d", 0, 0.5, 0.5], ["Al", "4g", 0.1877, 0.3533, 0], ["Al", "4h", 0.0137, 0.8014, 0.5], ["Ti", "4g", 0.2328, 0.6428, 0], ["O", "4g", 0.1077, 0.5506, 0], ["O", "4g", 0.1051, 0.2472, 0], ["O", "4g", 0.1175, 0.8521, 0], ["O", "4h", 0.141, 0.7049, 0.5], ["O", "4h", 0.1317, 0.4058, 0.5], ["O", "4h", 0.131, 0.1053, 0.5]], "relaxed_in": "r²SCAN", "starting_structure": "a measured one from the Crystallography Open Database", "slab": {"atoms": 160, "thickness_A": 30.7, "surface_cell": {"a": 5.83, "b": 9.07, "gamma": 90.0}}}, "values": {"surface_energy_J_per_m2": 1.21, "ionisation_energy_eV": 6.11, "electron_affinity_eV": 2.86, "ionisation_energy_hse06_eV": 6.91, "electron_affinity_hse06_eV": 2.4, "gap_at_face_eV": 2.99, "filled_surface_states_above_valence_top_eV": 0.26, "tensile_surface_stress_averaged_over_directions_N_per_m": -2.5, "outer_atoms_move_out_from_slab_middle_A": {"Na": -0.28, "Al": -0.99}}, "ground_state": {"method": "r²SCAN", "program": "dft", "energy_above_hull_meV_per_atom": 0, "magnetic_order": "none"}, "notes_on_the_results": {"notes": ["Relaxing forms new Al–O bonds of 1.92 Å in place of severed ones.", "It moves Al atoms by up to 1.1 Å, so the values are of a face that has rearranged, and may no longer end as it was cut."]}, "run_times": {"this_property": ["The learned potential PET-OMat, first guess at the structure, which DFT may not use (40 atoms): 15 s on 4 vCPUs (AMD EPYC).", "The learned potential PET-OMat, screening and relaxations of candidate slabs, 5 runs: from 2.8 min (at most 128 atoms, 1 face) to 14 min (at most 200 atoms, 6 faces) on 16 vCPUs, summing to 29 min.", "r²SCAN relaxation in a fixed cell, 4 runs (cell with vacuum): from 16 s (80 atoms, 6 k-points, 5 steps) to 3.3 min (120 atoms, 12 k-points, 10 steps) on 16 vCPUs, summing to 6.9 min.", "r²SCAN single point, 15 runs: from 14 s (80 atoms, 24 k-points) to 34 min (200 atoms, 38 k-points, cell with vacuum) on 16 vCPUs, summing to 62 min.", "r²SCAN single point, 3 runs (40 atoms): from 36 s (35 k-points) to 79 s (42 k-points) on 4 vCPUs (Intel Xeon), summing to 2.6 min.", "r²SCAN single point with band energies, 2 runs (cell with vacuum): 2.2 min (160 atoms, 12 k-points, bands at 18 k-points) and 5.5 min (120 atoms, 14 k-points, bands at 27 k-points) on 16 vCPUs.", "r²SCAN single point with band energies (40 atoms, 24 k-points, bands at 1 k-point): 33 s on 4 vCPUs (Intel Xeon).", "HSE06 single point with band energies (40 atoms, 24 k-points, bands at 1 k-point): 43 s on 16 vCPUs (Intel Xeon).", "HSE06 single point, 2 runs (80 atoms, cell with vacuum): 65 s (5 k-points) and 74 s (6 k-points) on 16 vCPUs (AMD EPYC).", "Together these used 29 vCPU-hours.", "These runs were for 5 cuts of its faces together."]}}